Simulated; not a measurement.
{"formula": "Cs3NaRe6(CN)6Se8", "space_group": "Pmn2_1", "property": "band gap", "method": {"name": "HSE06, without phonons or spin–orbit coupling, but for the values that name the coupling", "program": "dft", "known_error": "In our tests on 150 semiconductors to which it gave 1 to 4 eV, HSE06 missed the measured gap by 0.3 eV on average, and was up to about 1 eV too narrow in ionic ones."}, "notes": ["The change that spin–orbit coupling makes to the gap is from HSE06 made self-consistent with it.", "HSE06's band edges weren't searched for again with the coupling, so its gap with that may really be narrower.", "In our tests on 16 gaps under 4 eV, HSE06 with the coupling was 0.2 eV narrower than measured on average, and it can be 1 eV narrower in an ionic crystal."], "caution": "The crystal's structure or ground state is in some doubt; see the notes after the results.", "values": {"band_gap_eV": 2.8, "gap_type": "direct", "valence_top_at": "Γ", "conduction_bottom_at": "Γ", "least_direct_gap_eV": 2.8, "band_gap_with_spin_orbit_eV": 2.61, "gap_type_with_spin_orbit": "indirect, but nearly direct", "least_direct_gap_with_spin_orbit_eV": 2.62}, "structure": {"cell": {"a": 11.381, "b": 8.907, "c": 14.017}, "sites": [["Cs", "2a", 0, 0.0602, 0], ["Cs", "4b", 0.2339, 0.4438, 0.2646], ["Na", "2a", 0, 0.5545, -0.006], ["Re", "2a", 0, 0.0538, 0.3987], ["Re", "2a", 0, 0.9124, 0.6489], ["Re", "4b", 0.1158, 0.122, 0.5549], ["Re", "4b", 0.1158, 0.844, 0.4922], ["C", "2a", 0, 0.1569, 0.2651], ["C", "2a", 0, 0.8124, 0.7848], ["C", "4b", 0.2461, 0.303, 0.9607], ["C", "4b", 0.2453, 0.7317, 0.0834], ["N", "2a", 0, 0.2302, 0.1961], ["N", "2a", 0, 0.7445, 0.8561], ["N", "4b", 0.1638, 0.3775, 0.946], ["N", "4b", 0.1622, 0.657, 0.0941], ["Se", "2a", 0, 0.1846, 0.7051], ["Se", "2a", 0, 0.3185, 0.4645], ["Se", "2a", 0, 0.6479, 0.5832], ["Se", "2a", 0, 0.7825, 0.3418], ["Se", "4b", 0.2209, 0.0508, 0.4019], ["Se", "4b", 0.2218, 0.9178, 0.6444]], "relaxed_in": "r²SCAN", "starting_structure": "a calculated one from the Materials Cloud three-dimensional crystals database, as copied in the data set Massive Atomic Diversity"}, "ground_state": {"method": "r²SCAN", "program": "dft", "energy_above_hull_meV_per_atom": 0, "band_gap_eV": 2.24, "band_gap_with_spin_orbit_eV": 2.09, "magnetic_order": "none"}, "notes_on_the_results": {"notes": ["The remaining notes are on the crystal's structure and ground state.", "The ground state's band edges weren't searched for again with spin–orbit coupling, so its gap with that may be too wide."]}, "run_times": {"this_property": ["HSE06 single point with band energies, 2 runs (60 atoms, 4 k-points): 66 s (bands at 1 k-point) and 3.2 min (bands at 8 k-points) on 32 vCPUs (Intel Xeon).", "HSE06+SOC single point with band energies (60 atoms, 4 k-points, bands at 1 k-point): 11 min on 32 vCPUs (Intel Xeon).", "Together these used 8.1 vCPU-hours."]}}